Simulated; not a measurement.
{"formula": "CaPtO3", "space_group": "Cmcm", "property": "the elastic constants, and the bulk, shear and Young's moduli, in HSE06+D3", "method": {"name": "small strains in HSE06, starting from the crystal as relaxed in HSE06+D3", "program": "dft", "run_in": "HSE06+D3", "as_run": ["The DFT code strained the relaxed crystal in HSE06+D3. Its stresses are corrected for a coarse k-mesh by runs of r²SCAN+rVV10."], "in_general": "The crystal is relaxed in HSE06, with D3 dispersion if its ground state is in HSE06+D3 or has layers, chains or molecules, and strained slightly along each independent direction, in its magnetic order. Each cell's atoms are relaxed on a coarse k-mesh, and r²SCAN's change of stress on a fine one corrects for that, except in magnetic, correlated or nearly gapless insulators. The moduli are Hill's means at 0 K. The DFT code relaxes the crystal and each strained cell's atoms, and gives the stresses. Our own scripts combine them and fit the constants."}, "notes": ["The DFT code strained the relaxed crystal in HSE06+D3. Its stresses are corrected for a coarse k-mesh by runs of r²SCAN+rVV10."], "structure": {"cell": {"a": 3.095, "b": 9.809, "c": 7.261}, "sites": [["Ca", "4c", 0, 0.2496, 0.25], ["Pt", "4a", 0, 0, 0], ["O", "4c", 0, 0.9177, 0.25], ["O", "8f", 0, 0.3725, 0.5482]], "relaxed_in": "HSE06+D3", "starting_structure": "a measured one from the Crystallography Open Database"}, "values": {"bulk_modulus_in_HSE06+D3_in_GPa": 185, "shear_modulus_in_HSE06+D3_in_GPa": 89, "Young's_modulus_in_HSE06+D3_in_GPa": 231}, "notes_on_the_results": {"notes": ["Elastic constants in GPa (atoms relaxed under strains of about 1%, x along a and y in the plane of a and b): C₁₁ = 415, C₁₂ = 110, C₁₃ = 75.1, C₂₂ = 248, C₂₃ = 141, C₃₃ = 371, C₄₄ = 79.3, C₅₅ = 56.1, C₆₆ = 106.", "A polycrystal, by Hill's mean: bulk modulus 185 GPa, shear modulus 89.4 GPa, Young's modulus 231 GPa, Poisson's ratio 0.29.", "Held at HSE06+D3's lattice and not its own, and with its atoms relaxed, r²SCAN+rVV10 gives a bulk modulus of 199 GPa and a shear modulus of 87.5 GPa."]}, "run_times": {"this_calculation": ["r²SCAN+rVV10 relaxation in a fixed cell for the elastic constants, 7 runs (10 atoms, 160 k-points, 4 steps): 8 to 17 s each on 16 vCPUs, summing to 73 s.", "HSE06+D3 relaxation in a fixed cell for the elastic constants, 6 runs (10 atoms, 48 k-points): from 10 s (2 steps) to 24 s (3 steps) on 16 vCPUs, summing to 96 s.", "r²SCAN+rVV10 single point for the elastic constants, 12 runs (10 atoms): from 4 s (48 k-points) to 8 s (160 k-points) on 4 vCPUs (AMD EPYC), summing to 71 s.", "Together these used 50 vCPU-minutes."]}}